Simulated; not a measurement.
{"formula": "TiCrMn", "space_group": "Imma", "property": "magnetocrystalline anisotropy and orbital moments", "method": {"name": "r²SCAN with spin–orbit coupling, in the projected form, by second variation, summed by tetrahedra, without the spins' canting", "program": "dft", "known_error": "On 20 ferromagnetic metals in our tests, given their measured structures and orders, it had the measured easy direction for 16 and the anisotropy constant within a factor of two for 10, but another order can reverse its sign. r²SCAN has no unique form for spins that can tilt. On 60 random magnets with small cells, in the DFT code but with smearing, older PAW data and coarser k-meshes, the spin–orbit part in its multicollinear form, which we trust less, differed from the projected form's by a median of 21%, and had the other sign for 6."}, "notes": ["In the calculated order, spins are parallel out to 2.36 Å, and opposed in all of the Cr–Mn pairs at 2.41 Å and in none of the Mn–Mn pairs at 2.50 Å. The real crystal's pattern can be another.", "The anisotropy field is 2K/M, the magnetic hardness is √(K/μ₀M²), and the bound on the energy product is for a coercivity as large as that field.", "The anisotropy is for 0 K, and includes the dipolar energy. We haven't tested the orbital moments against measurements.", "The remaining notes are on the crystal's structure and ground state.", "r²SCAN puts the magnetic metals Cr, Fe and Co too low in energy beside many of their compounds, so one that has been made can seem unstable, most of all where that element is among its competing phases.", "r²SCAN can give a metal moments that are too large, or that the real one lacks, and can choose the wrong order."], "structure": {"cell": {"a": 4.718, "b": 4.998, "c": 6.788}, "sites": [["Ti", "4e", 0, 0.25, 0.6243], ["Cr", "4c", 0.25, 0.25, 0.25], ["Mn", "4a", 0, 0, 0]], "relaxed_in": "r²SCAN", "starting_structure": "a calculated one from the Alexandria database"}, "values": {"anisotropy_constant_MJ_per_m3": 0.22, "anisotropy_energy_meV_per_magnetic_atom": 0.027, "easy_axis": "a", "direction_is_clear_of_the_k_point_error": true, "anisotropy_field_T": 2.2, "magnetic_hardness_parameter": 2.07, "bound_on_the_energy_product_kJ_per_m3": 13, "spin_magnetisation_T": 0.25, "orbital_moments_μB": {"spins along a": {"Ti": -0.003, "Cr": -0.004, "Mn": 0.006}, "spins along c": {"Ti": -0.003, "Cr": 0.001, "Mn": 0.004}}}, "ground_state": {"method": "r²SCAN", "program": "dft", "energy_above_hull_meV_per_atom": 68, "magnetic_order": "ferrimagnetic"}, "notes_on_the_results": {"notes": ["Spin–orbit coupling is added to the collinear state by second variation. In r²SCAN the spin moments within atomic spheres are Ti −0.39, Cr −0.69, Mn 2.14 μB. The magnetic atoms are taken to be those of Cr and Mn.", "The easiest direction is a. Spins along c cost 0.0274 meV per magnetic atom more, and along b, the hardest, 0.0277. The barrier between the first two is K = 0.219 MJ/m³, to within about 0.021 from the k-points and how they are summed.", "In meV per magnetic atom, the energy along c less that along a is made of +0.0212 from spin–orbit coupling in second variation with smearing, +0.0003 from removing the smearing and +0.0059 from the dipolar fields between the atoms (without a sample's shape). Half the change in each element's spin–orbit energy is Ti +0.0015, Cr −0.0023, Mn +0.0226. That splits what two elements cause together equally between them, and would add up to the first part if second order were exact.", "Orbital moments are means over a site's atoms, projected on orthogonalised (Löwdin) atomic orbitals, in second variation, and positive where parallel to the atom's spin.", "The dipolar part is summed over the spin density of the run without spin–orbit coupling. It leaves out each atom's field on itself, taking an atom to be all the points that lie nearest to it. With touching spheres as the atoms, it would be +0.0058 meV per magnetic atom, in place of +0.0059.", "In its projected form, r²SCAN sees the spin density only along the direction that is being tested, so a tilt of the spins away from that direction has no exchange field. Symmetry lets the spins cant when they lie along some of these directions. The projected form leaves out the energy of that canting, which can exceed the whole anisotropy, and reverse its sign.", "The finest k-mesh has 4,096 points. The directions' energies are summed on it by tetrahedra, which have no smearing but converge more slowly with the k-mesh. The density, the spin and orbital moments and the elements' shares have a Gaussian smearing of 0.1 eV. The PAW data and the cutoff, of 528 eV, are the defaults of the DFT code."]}, "run_times": {"this_property": ["r²SCAN single point (6 atoms, 8×8×8 k-mesh, spin-polarised): 35 s on 4 vCPUs (Intel Xeon).", "NumPy and SciPy, dipolar sum over the spin density: 5 s on 4 vCPUs (Intel Xeon).", "r²SCAN single point with force-theorem magnetic anisotropy, continued from the converged state (6 atoms, 8×8×8 k-mesh, 16×16×16 k-mesh for the non-self-consistent bands, spin-polarised): 5.9 min on 4 vCPUs (Intel Xeon).", "Together these used 26 vCPU-minutes."]}}